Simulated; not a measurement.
{"formula": "FeB", "space_group": "Pnma", "property": "relaxed structure and ground state", "method": {"name": "PBE+D3", "program": "dft", "in_general": "The crystal is relaxed with density functional theory in a plane-wave PAW code, using PBE+D3, with spin. That is PBE, a GGA functional, with the D3(BJ) correction for dispersion forces. DFT starts from a learned potential's guess (PET-MAD or PET-OMat) where that lies near the starting structure, and from the starting structure too where the guess goes far. A few collinear magnetic orders are tried wherever a moment survives, and the relaxation keeps the starting symmetry unless such an order lowers it. All this is at 0 K, for perfectly ordered crystals, without zero-point energy, spin–orbit coupling or a Hubbard U."}, "structure": {"cell": {"a": 5.352, "b": 2.926, "c": 3.964}, "sites": [["Fe", "4c", 0.1776, 0.25, 0.1208], ["B", "4c", 0.0348, 0.25, 0.6197]], "relaxed_in": "PBE+D3", "starting_structure": "a measured one from the Crystallography Open Database", "before_relaxation": {"space_group": "Pnma", "cell": {"a": 5.502, "b": 2.948, "c": 4.06}, "sites": [["Fe", "4c", 0.1771, 0.25, 0.1199], ["B", "4c", 0.0363, 0.25, 0.6141]]}}, "values": {"volume_Å3_per_atom": 7.76, "density_g_per_cm3": 7.13, "formation_energy_eV_per_atom": -0.427, "band_gap_eV": 0.0, "magnetic_order": "ferromagnetic", "net_spin_moment_μB_per_formula_unit": 1.14, "largest_atomic_spin_moment_μB": 1.16}, "measured": ["Measured at 300 K: a = 5.502 Å, b = 2.948 Å and c = 4.060 Å (Bocarsly et al., Chemistry of Materials, 2019; COD 4003012). The relaxed volume is 5.7% smaller. In the measured cell, the relaxed fractional coordinates put every atom within 0.03 Å of its measured place."], "notes_on_the_results": {"notes": ["Relaxed FeB: space group Pnma, 8 atoms in the primitive cell, 7.76 Å³ per atom, 7.13 g/cm³", "Neighbours: Fe has 7 B (5 at 2.12, 1 at 2.13 and 1 at 2.14 Å) and 10 Fe (6 at 2.58, 2 at 2.87 and 2 at 2.93 Å). B has 2 B at 1.78 Å (110° apart) and 7 Fe (5 at 2.12, 1 at 2.13 and 1 at 2.14 Å).", "Formation energy: −0.427 eV per atom, from ferromagnetic bcc Fe (space group Im-3m) and α-rhombohedral B (space group R-3m).", "Magnetism: ferromagnetic, with a net moment of 1.14 μB per formula unit (μ₀M = 0.855 T). The moments within atomic spheres, whose radii are about 0.4 of each atom's shortest bond and so grow with it, are Fe 1.16, B −0.04 μB.", "This is the lowest state found from 19 collinear starts. On the structure relaxed from parallel spins, rougher runs with fewer k-points give the states these energies in meV per Fe, by the share of Fe–Fe pairs that are opposed: parallel, 0; 1/3 at 2.58 Å and half at 2.87 Å, +37; 5/12 at 2.58 Å and 1/4 at 2.87 Å, +46; all at 2.58 Å and none at 2.87 Å, +59. With each relaxed and with the full k-points, the best other state lies 25 meV per Fe higher. The list leaves out further states, from +63 up.", "Band gap (PBE+D3): none, so it is a metal. The density of states at the Fermi level, averaged over about 0.1 eV, is 0.81 per eV per atom. Its spin polarisation is 77%, in favour of the minority spin."]}, "run_times": {"this_calculation": ["PBE+D3 single point, 17 runs: from 3 s (8 atoms, 480 k-points, light settings) to 27 s (8 atoms, 1,386 k-points, spin-polarised) on 4 vCPUs, summing to 3.5 min.", "PBE+D3 single point, 11 runs (spin-polarised): from 4 s (16 atoms, 288 k-points, light settings) to 92 s (32 atoms, 390 k-points) on 16 vCPUs, summing to 3.0 min.", "PBE+D3 relaxation, 4 runs (spin-polarised): from 19 s (8 atoms, 630 k-points, 6 steps) to 1.9 min (32 atoms, 160 k-points, 7 steps) on 16 vCPUs (AMD EPYC), summing to 4.7 min.", "PBE+D3 relaxation, with its SCF unconverged (16 atoms, 320 k-points, spin-polarised): 1.9 min on 16 vCPUs (Intel Xeon).", "PBE+D3 single point with band energies (8 atoms, 1,560 k-points, bands at 550 k-points, spin-polarised): 12 s on 16 vCPUs (AMD EPYC).", "s-dftd3, D3 dispersion energies at several volumes (8 atoms): 1 s on 4 vCPUs (AMD EPYC).", "Together these used 2.9 vCPU-hours."]}}